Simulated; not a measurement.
{"formula": "Si", "space_group": "Fd-3m", "property": "sound speeds, the Debye temperature, and rough estimates of the thermal conductivity", "method": {"name": "Christoffel's equation for sound, starting from the crystal as relaxed in rev-vdW-DF2", "program": "VASP 6.6.1", "run_in": "rev-vdW-DF2", "by_quantity": ["Debye temperature, longitudinal speed of sound, transverse speed of sound: rev-vdW-DF2, from the elastic constants"], "in_general": "The elastic constants, from strained cells in the ground state's own method, give the speeds and the Debye temperature. Cahill's model gives the conductivity of a glass, and Slack's formula a rough one for the crystal, with no scattering calculated and the anharmonicity guessed from Poisson's ratio. In our test on 51 measured crystals, with r²SCAN's elastic constants, Slack's was typically off by a factor of 2.6, either way. The ground state's own program gives the stresses. Our own scripts fit the elastic constants to them, and apply the published formulas."}, "structure": {"origin_choice": 2, "cell": {"a": 5.457}, "sites": [["Si", "8a", 0.125, 0.125, 0.125]], "relaxed_in": "rev-vdW-DF2", "starting_structure": "a measured one from the Crystallography Open Database"}, "values": {"longitudinal_sound_speed_of_a_polycrystal_in_km/s": 8.69, "shear_sound_speed_of_a_polycrystal_in_km/s": 5.22, "Debye_mean_of_the_sound_speeds_in_km/s": 5.74, "highest_sound_speed_in_any_direction_in_km/s": 9.11, "lowest_sound_speed_in_any_direction_in_km/s": 4.54, "acoustic_impedance_of_a_polycrystal_in_MRayl": 20.0, "Debye_temperature_from_the_elastic_constants_in_K": 627, "least_lattice_thermal_conductivity_at_300_K_by_Cahill's_model_in_W/(m_K)": 1.12, "lattice_thermal_conductivity_at_300_K_by_Slack's_formula_in_W/(m_K)": 69.8}, "notes_on_the_results": {"notes": ["Sound, from the elastic constants by VASP's rev-vdW-DF2: in a polycrystal 8.69 km/s lengthwise and 5.22 in shear, from a bulk modulus of 90.3 GPa, a shear modulus of 62.5 GPa and a density of 2.30 g/cm³. Its acoustic impedance is 20.0 MRayl.", "The three waves' speeds in km/s are 8.17, 5.72 and 5.72 along a. Over all directions they range from 4.54 to 9.11.", "Debye temperature: 627 K, from a mean speed of 5.74 km/s, which is over the single crystal's directions and weights the slowest waves most.", "Cahill's model gives 1.12 W/(m K) at 300 K for the conductivity that its lattice would have as a glass, which is roughly the least that it could have.", "Slack's formula gives 70 W/(m K) at 300 K, for 2 atoms in the primitive cell and a Grüneisen parameter of 1.36, which is only guessed from Poisson's ratio, 0.22. No scattering of phonons was calculated."]}, "run_times": {"this_calculation": ["The learned potential PET-OMat, finite-difference Hessian to precondition DFT's relaxation, 2 runs (2 atoms): 12 to 13 s each on 4 vCPUs (AMD EPYC).", "VASP, rev-vdW-DF2 relaxation in a fixed cell for the elastic constants, 2 runs (2 atoms, 11×11×11 k-mesh, 2 steps): 26 to 56 s each on 16 vCPUs (AMD EPYC).", "Together these used 24 vCPU-minutes."]}}